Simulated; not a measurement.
{"film": "amorphous In–Ga oxide (In:Ga = 2:1)", "defect": "an oxygen vacancy", "method": "Plane-wave PAW DFT in VASP 6.6.1, with the potentials In_d, Ga_d_GW, Zn, O and H, at 450 eV, in a periodic amorphous cell of about 72 metal atoms, made self-consistent at the one k-point (¼, ¼, ¼). Each run begins with a rough one in PBEsol, which in a charged cell gives a BRMIX warning, as it starts from neutral atoms. Every run is a single point at a structure that r²SCAN relaxed in our DFT code, in a cell that a learned potential had quenched. A defect's structure is a minimum from a search about one site. It needn't be the lowest there, nor its charge the stable one. The cell has one defect for about 100 O, and a uniform background cancels any charge. Its O are matched to the perfect film's by the least movement, which also names any vacant site, and a distance from the defect is from the nearest of that site and its H. The O K edge is the absorption of X-rays by one O's 1s electron, in the dipole approximation, as the mean of three polarisations. The cell is made self-consistent, without spin, with a whole 1s electron or half of one taken from that O and from the cell, in the meta-GGA r²SCAN or LAK. With that density held, the empty levels are found at four special k-points. A line's energy is its level, plus the cost in total energy of the whole hole in the same functional, plus one constant for each method, which puts crystalline ZnO's highest peak at 537.6 eV, the median of seven published spectra, which span 1.1 eV. Lines are Gaussians, 1 eV wide at half height, and there are no vibrations or excitations of a second electron. Everything is for 528 to 548 eV. The edge is where the cross-section first reaches 0.25 Mb, the mean energy is weighted by it, and a peak is a maximum that stands out by 3% of the highest. An initial-state shift is the depth of r²SCAN's 1s level with no hole, less the mean in the perfect cell. For that, the levels of the half of the atoms that lie furthest from the defect are aligned with the perfect cell's. The O is the hydroxyl's, or at a vacancy the one within 4 Å whose level the vacancy changes most, up or down. It's compared with the O at the same site of the perfect film. A film's spectrum would be the mean over all its O. The initial-state shifts aren't corrected for the charged defect's periodic images or background. In, Ga and Zn count as bonded to O within 2.65, 2.35 and 2.5 Å, and to H within 2.45, 2.2 and 2.25, and H to O within 1.3.", "film's_making": "The film is modelled by 8 cubic, periodic and stoichiometric cells of 180 atoms, with no surface and no hydrogen of their own. A learned potential cooled each from a melt, at 10 K/ps from 1,900 to 700 K, at no pressure. r²SCAN relaxed the cells to zero pressure, though a cube keeps a shear stress of about 1 GPa, and aged them: it put a vacancy (neutral, and +2) or a proton at each O, or a hydride beside each metal atom, relaxed, undid that and relaxed again, and kept any form that was over 0.04 eV lower with no O–O or metal–metal bond. A wider search can still find lower ones. A sputtered or ALD film isn't made so, and its structure may differ.", "known_errors": "At three sites in r²SCAN with a whole hole, a 3×3×3 mesh in place of the four k-points changed the cross-section by 1% on average, and moved the edge and peaks by at most 0.1 eV, though a faint peak can come or go. No larger cell was tried, and no second code has repeated a spectrum.", "lab_check": "Six measured peaks of crystalline β-Ga₂O₃, In₂O₃ and Mg(OH)₂ were compared with our nearest ones. On the scale that we had fixed beforehand, from the highest peaks of ZnO and MgO, r²SCAN's with a whole hole were 1.0 eV off on average, or 30% of the peaks' spacing, which misses our bar of 15%. That matched different peaks of MgO, so after seeing the spectra we set the scale here on ZnO alone. On it the miss is 0.5 eV (15%) with a whole hole in either functional, which is no fresh test. Half a hole does as well on the oxides, but gives no separate first peak in the hydroxide. The heights weren't checked, and we found no measured spectrum of a film like these or of a defect.", "series": "O K edges: oxygen vacancies in amorphous In–Ga oxide (In:Ga = 2:1)", "cell": {"name": "cell 1, site 177", "atoms_with_no_defect": "In48 Ga24 O108", "side_Å": 13.25, "film's_density_g/cm³": 6.44}, "charge": "+2", "metals_about_the_vacant_site_in_the_perfect_film": "In3Ga", "atoms_within_4_Å_of_the_defect_or_described_below,_by_their_numbers_in_this_cell,_xyz_in_Å": "the vacant site: 0.00 0.00 0.00; O 106: 1.32 -0.53 1.21; Ga 69: 0.66 -1.95 0.21; O 122: -1.01 -1.89 -0.53; In 25: -1.78 -0.13 -1.58; In 34: 2.25 1.23 0.63; O 111: 1.14 2.49 -0.70; O 129: -0.07 -0.12 -2.83; O 83: -2.01 1.86 -1.09; O 131: 1.85 -2.09 -1.19; Ga 63: -0.60 2.96 -0.97; O 75: -2.25 0.28 2.25; O 87: 1.10 1.93 2.42; In 9: -0.92 1.73 2.67; Ga 71: 1.09 -1.52 -2.79; O 172: -0.98 3.20 0.98; Ga 56: 1.56 -1.07 3.00; O 151: -0.18 -1.83 3.13; O 127: -3.67 -0.04 -0.41; O 158: 0.99 -3.42 1.31; O 72: 3.52 1.28 -1.04; Ga 60: -1.99 -1.32 3.13", "O": "atom 106", "is": "the most changed O within 4 Å", "neighbours_(and_how_many_O_each_metal_has)": "Ga at 1.86 Å (4 O), Ga at 1.88 Å (4 O), In at 2.08 Å (5 O)", "from_the_defect_Å": 1.87, "in_the_perfect_film": "Ga at 1.81 Å (4 O), Ga at 1.96 Å (5 O), In at 2.08 Å (6 O)", "moved_from_there_Å": 0.8, "initial-state_shift_in_r²SCAN_eV": 0.68, "of_which_the_change_from_the_perfect_film_eV": 0.89, "absorption_in_the_perfect_film": {"cross-section_in_Mb_at_every_0.5_eV_from_528_eV": {"r²SCAN, whole hole": "0.00 0.00 0.00 0.00 0.00 0.02 0.06 0.14 0.25 0.38 0.66 0.98 1.04 0.91 0.73 0.58 0.49 0.46 0.52 0.61 0.69 0.77 0.82 0.85 0.90 0.84 0.76 0.67 0.53 0.44 0.39 0.35 0.32 0.30 0.29 0.30 0.30 0.30 0.31 0.31 0.35", "r²SCAN, half a hole": "0.00 0.00 0.00 0.00 0.01 0.04 0.10 0.16 0.22 0.33 0.55 0.84 0.98 0.97 0.95 0.76 0.54 0.50 0.58 0.65 0.70 0.77 0.84 0.99 1.08 1.05 1.03 0.92 0.74 0.60 0.51 0.46 0.42 0.38 0.36 0.36 0.35 0.34 0.33 0.36 0.41", "LAK, whole hole": "0.00 0.00 0.00 0.00 0.00 0.02 0.06 0.15 0.25 0.39 0.67 0.97 1.00 0.87 0.70 0.56 0.47 0.45 0.52 0.61 0.68 0.73 0.78 0.83 0.86 0.79 0.71 0.63 0.52 0.44 0.39 0.34 0.31 0.29 0.28 0.29 0.30 0.29 0.30 0.32 0.35"}, "peaks_in_eV_(and_Mb)": {"r²SCAN, whole hole": "533.8 (1.06), 540.0 (0.90)", "r²SCAN, half a hole": "534.1 (0.98), 540.0 (1.08)", "LAK, whole hole": "533.8 (1.01), 539.9 (0.86)"}, "edge_eV": {"r²SCAN, whole hole": 532.02, "r²SCAN, half a hole": 532.19, "LAK, whole hole": 531.99}, "mean_energy_eV": {"r²SCAN, whole hole": 538.73, "r²SCAN, half a hole": 539.07, "LAK, whole hole": 538.71}}, "absorption_with_the_defect": {"cross-section_in_Mb_at_every_0.5_eV_from_528_eV": {"r²SCAN, whole hole": "0.00 0.00 0.00 0.00 0.00 0.00 0.00 0.02 0.10 0.27 0.42 0.61 0.94 1.19 1.24 1.12 0.95 0.88 0.82 0.66 0.60 0.62 0.60 0.60 0.59 0.56 0.51 0.46 0.41 0.36 0.32 0.29 0.26 0.27 0.32 0.41 0.49 0.50 0.43 0.40 0.41", "r²SCAN, half a hole": "0.00 0.00 0.00 0.00 0.00 0.00 0.02 0.07 0.16 0.24 0.33 0.49 0.68 0.90 1.07 1.18 1.24 1.22 1.02 0.84 0.84 0.79 0.75 0.75 0.76 0.75 0.70 0.61 0.52 0.45 0.40 0.34 0.31 0.33 0.39 0.49 0.53 0.51 0.49 0.48 0.46", "LAK, whole hole": "0.00 0.00 0.00 0.00 0.00 0.00 0.01 0.03 0.12 0.29 0.45 0.66 0.99 1.19 1.19 1.07 0.93 0.85 0.77 0.61 0.55 0.57 0.56 0.56 0.55 0.53 0.51 0.46 0.40 0.35 0.31 0.28 0.26 0.28 0.33 0.40 0.48 0.48 0.41 0.39 0.40"}, "peaks_in_eV_(and_Mb)": {"r²SCAN, whole hole": "534.8 (1.24), 546.3 (0.51)", "r²SCAN, half a hole": "536.2 (1.25), 546.0 (0.53)", "LAK, whole hole": "534.7 (1.21), 546.2 (0.49)"}, "edge_eV": {"r²SCAN, whole hole": 532.46, "r²SCAN, half a hole": 532.58, "LAK, whole hole": 532.38}, "mean_energy_eV": {"r²SCAN, whole hole": 538.81, "r²SCAN, half a hole": 539.14, "LAK, whole hole": 538.74}}, "change_from_the_perfect_film_eV": {"edge": {"r²SCAN, whole hole": 0.43, "r²SCAN, half a hole": 0.39, "LAK, whole hole": 0.39}, "mean energy": {"r²SCAN, whole hole": 0.07, "r²SCAN, half a hole": 0.07, "LAK, whole hole": 0.03}}, "run_times": ["r²SCAN ground state, with core levels and field gradients, in VASP, 2 runs (179 to 180 atoms): 793 to 1,201 s each on 16 vCPUs (AMD EPYC).", "r²SCAN single point with a core hole, and its absorption at that density, in VASP, 2 runs (179 to 180 atoms): 2,418 to 2,484 s each on 16 vCPUs (AMD EPYC, Intel Xeon).", "r²SCAN single point with half a core hole, and its absorption at that density, in VASP, 2 runs (179 to 180 atoms): 2,329 to 2,961 s each on 16 vCPUs (AMD EPYC, Intel Xeon).", "LAK single point with a core hole, and its absorption at that density, in VASP, 2 runs (179 to 180 atoms): 2,586 to 2,697 s each on 16 vCPUs (Intel Xeon).", "LAK ground state, with core levels and field gradients, in VASP, 2 runs (179 to 180 atoms): 801 to 1,575 s each on 16 vCPUs (AMD EPYC, Intel Xeon)."]}